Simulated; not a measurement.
{"formula": "Ca4NiO6", "space_group": "R-3c", "property": "lattice thermal conductivity", "of": {"temperature_K": 300}, "method": {"name": "the phonons' Boltzmann equation with three-phonon, four-phonon and isotope scattering, and wave-like tunnelling between branches, on forces from r²SCAN+U", "program": "The DFT code, phono3py 4.13 and FourPhonon 1.3, with our own scripts for the force constants", "known_error": "In our test of r²SCAN near 300 K on 44 crystals that are bonded in three dimensions, it lay typically 13% above single crystals' measured values and 50% above polycrystals', and one in ten was off by a factor of 2."}, "notes": ["The crystal is taken as perfectly ordered, and any mixing of its elements on one kind of site, as in a solid solution, would usually lower the conductivity, and greatly if their masses differ widely.", "The conductivity is a mean over directions, for the perfect lattice as it is at 0 K, whether or not that survives to this temperature.", "The force constants were fitted to the forces in 64 randomly displaced supercells, with Born charges found by perturbation theory with r²SCAN+U.", "The strongest bonds set the cubic forces' share, which says little of a loosely held atom.", "The carriers' medians are weighted by the heat that each mode carries, and that of the free path needn't be the product of the other two. These medians follow whichever modes still carry the heat, so more scattering can raise them.", "Branches are counted from the lowest at each wavevector.", "The phonons' mesh has 375 wavevectors, and a listed mode's share of the heat is that of all its equivalent wavevectors together. The modes nearest Γ also stand for the longer waves that the mesh misses, so their shares, and those of the lowest frequencies, depend on the mesh.", "Tunnelling between branches is in the conductivity, and is left out of the shares of the heat and of the medians.", "The grains' walls are taken to scatter every phonon. The values by axis within one grain have the bulk crystal's tunnelling.", "An element's sites are numbered in the order in which the structure lists them.", "Wavevectors q are in the reciprocal axes of the conventional cell.", "The remaining notes are on the crystal's structure and ground state.", "In a compound of low-spin Fe, Co or Ni without moments, the gap in r²SCAN+U can be too wide as well as too narrow."], "values": {"conductivity_W_per_m_K": 5.3, "conductivity_by_axis_W_per_m_K": {"a": 4.8, "b": 4.8, "c": 6.2}, "isotopically_pure_conductivity_W_per_m_K": 5.3, "conductivity_in_100_nm_grains_W_per_m_K": 4.2, "conductivity_by_axis_within_one_100_nm_grain_W_per_m_K": {"a": 3.8, "b": 3.8, "c": 5.0}, "frequency_below_which_heat_is_carried_in_100_nm_grains_cm-1": {"50%": 111, "90%": 314}, "percent_of_heat_by_the_lowest_three_branches_in_100_nm_grains": 58, "lattice_thermal_diffusivity_mm2_per_s": 1.9, "isochoric_heat_capacity_MJ_per_m3_K": 2.74, "heat_carriers": {"median_free_path_nm": 16, "median_speed_km_per_s": 3.8, "median_lifetime_ps": 4.1, "percent_of_heat_capacity_that_carries_half_the_heat": 1.1}, "frequency_below_which_heat_is_carried_cm-1": {"50%": 96, "90%": 276}, "percent_of_heat_by_frequency_cm-1": {"0 to 50": 20, "50 to 100": 32, "100 to 150": 22, "150 to 200": 9, "200 to 250": 5, "250 to 300": 4, "300 to 350": 3, "350 to 400": 2, "over 400": 5}, "percent_of_heat_by_branch": {"1": 20, "2": 22, "3": 24, "4": 4, "5": 4, "6": 2, "7 to 66": 24}, "modes_that_carry_the_most_heat": [{"branch": 3, "at": "q = (1/5, 0, 0)", "equivalent_wavevectors": 6, "frequency_cm-1": 61, "speed_km_per_s": 7.1, "lifetime_ps": 11, "percent_of_heat": 5.8}, {"branch": 1, "at": "q = (1/5, 0, 0)", "equivalent_wavevectors": 6, "frequency_cm-1": 34, "speed_km_per_s": 4.0, "lifetime_ps": 22, "percent_of_heat": 3.7}, {"branch": 3, "at": "q = (0, 0, 1/5)", "equivalent_wavevectors": 2, "frequency_cm-1": 49, "speed_km_per_s": 8.0, "lifetime_ps": 22, "percent_of_heat": 3.5}, {"branch": 3, "at": "q = (1/5, 0, 1/5)", "equivalent_wavevectors": 6, "frequency_cm-1": 77, "speed_km_per_s": 7.0, "lifetime_ps": 7.1, "percent_of_heat": 2.9}, {"branch": 3, "at": "q = (0, 1/5, 1/5)", "equivalent_wavevectors": 6, "frequency_cm-1": 74, "speed_km_per_s": 6.9, "lifetime_ps": 7.3, "percent_of_heat": 2.9}, {"branch": 2, "at": "q = (1/5, 0, 0)", "equivalent_wavevectors": 6, "frequency_cm-1": 35, "speed_km_per_s": 4.1, "lifetime_ps": 14, "percent_of_heat": 2.6}, {"branch": 2, "at": "q = (0, 1/5, 1/5)", "equivalent_wavevectors": 6, "frequency_cm-1": 47, "speed_km_per_s": 4.4, "lifetime_ps": 14, "percent_of_heat": 2.3}, {"branch": 2, "at": "q = (1/5, 0, 1/5)", "equivalent_wavevectors": 6, "frequency_cm-1": 46, "speed_km_per_s": 4.3, "lifetime_ps": 14, "percent_of_heat": 2.2}], "heat_capacity_weighted_anharmonic_linewidth_percent_of_frequency": 1.6, "cubic_forces_at_classical_thermal_displacements_percent_of_harmonic": 15, "four_phonon_percent_of_heat_carrying_phonons_scattering": 6, "tunnelling_percent_of_conductivity": 11}, "structure": {"cell": {"a": 9.094, "c": 11.077}, "sites": [["Ca", "6a", 0, 0, 0.25], ["Ca", "18e", 0.3715, 0, 0.25], ["Ni", "6b", 0, 0, 0], ["O", "36f", 0.0297, 0.1847, 0.4005]], "relaxed_in": "r²SCAN+U (U = 2.4 eV on Ni)", "starting_structure": "a guess, made by putting other elements into another crystal's structure, and relaxing or resizing it with learned potentials"}, "ground_state": {"method": "r²SCAN+U", "program": "dft", "energy_above_hull_meV_per_atom": 4, "magnetic_order": "none"}, "notes_on_the_results": {"notes": ["The conductivity would be 6% higher without four-phonon scattering, and 1% higher in the relaxation-time approximation.", "Our own correction for the longest sound waves, which phono3py's mesh samples poorly, gives 12% of the conductivity.", "Tunnelling isn't calculated again for the mean values without four-phonon scattering, with one isotope of each element and in grains, but is held at 0.57 W/(m K).", "By the fitted force constants, the lowest optical mode at Γ is 121 cm⁻¹, with 73% of its kinetic energy on Ca (48% on Ca1 and 25% on Ca2) and 27% on O; and the lowest mode of the waves that double the cell, at q = (1/2, 0, 1/2), is 90 cm⁻¹, moving the atoms mostly perpendicular to c, with 65% of its kinetic energy on Ca (44% on Ca2 and 21% on Ca1) and 25% on O.", "A separate calculation of its harmonic spectrum, by frozen waves, found no imaginary mode at its own wavevectors."]}, "run_times": {"this_property": ["Drawing of randomly displaced supercells: 2 s on 4 vCPUs (AMD EPYC).", "r²SCAN+U single point, 68 runs: from 12 s (88 atoms, 4 k-points) to 53 s (110 atoms, 12 k-points) on 16 vCPUs (AMD EPYC), summing to 29 min.", "r²SCAN+U DFPT permittivity and Born charges with their ground state (22 atoms, 54 k-points, 288-point k-mesh for the field's response in a reduced basis): 4.0 min on 16 vCPUs (AMD EPYC).", "phono3py and FourPhonon, phonon Boltzmann transport with three-phonon scattering and randomly sampled four-phonon processes, after a fit of force constants to given forces (22 atoms, 375 three-phonon q-points): 5.2 min on 16 vCPUs (Intel Xeon).", "Together these used 10 vCPU-hours."]}}